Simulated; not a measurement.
{"formula": "AgInTe2", "space_group": "I-42d", "property": "point defect", "of": {"defect": "Ag on In's site"}, "method": {"name": "HSE06 supercell at one k-point, with the atoms held where r²SCAN+rVV10 left them after a search in PBEsol, and corrected for its size", "program": "VASP 6.6.1, with our DFT code for the band gap and the permittivities, and pydefect 0.10.1 for the correction", "known_error": "This sort of defect wasn't checked systematically, but donors' levels deeper than 0.1 eV were 0.3 eV from measured ones on average, and anion vacancies' 0.5 eV."}, "notes": ["Charges from +2 to −4 were calculated, in a supercell of 48 atoms whose images lie 12.1 Å apart. There, at one mean-value k-point, away from Γ, VASP relaxed 19 defect structures with PBEsol, and then, with r²SCAN+rVV10, the best at each charge that the defect held. A relaxation stops, often at its first step in the second functional, once it is predicted to gain under 4 meV more in the first or 8 meV in the second, and that gain is counted. One that runs out of steps may have up to 50 meV left. The size correction (after Kumagai and Oba) uses a static permittivity of 11.9 to 12.6 by axis.", "Where Ag has a partly filled d or f shell, its levels are less sure, since its structures and spins are r²SCAN's, and a hybrid too can misplace such a shell.", "Only the nearest neighbours are listed, so longer bonds may be left out.", "The remaining notes are on the crystal's structure and ground state.", "r²SCAN+rVV10 puts Cu's and Ag's filled d levels too high, so such a compound's gap is typically 0.6 to 1.1 eV too narrow, and can close.", "With spin–orbit coupling a gap in r²SCAN+rVV10 is usually too narrow, so it needn't be nearer the real one than the gap without."], "caution": "Some of these results are doubtful; see the notes after them.", "structure": {"cell": {"a": 6.476, "c": 12.758}, "sites": [["Ag", "4a", 0, 0, 0], ["In", "4b", 0, 0, 0.5], ["Te", "8d", 0.2457, 0.25, 0.125]], "relaxed_in": "r²SCAN+rVV10", "starting_structure": "a measured one from the Crystallography Open Database"}, "values": {"host_band_gap_eV": 0.99, "stable_charges": [0, -1, -2], "transition_levels": [{"charges": "0/-1", "above_valence_band_eV": null, "below_conduction_band_eV": null}, {"charges": "-1/-2", "above_valence_band_eV": null, "below_conduction_band_eV": null}]}, "ground_state": {"method": "r²SCAN+rVV10", "program": "our DFT code", "energy_above_hull_meV_per_atom": 0, "magnetic_order": "none"}, "notes_on_the_results": {"notes": ["VASP then ran HSE06 on four of the defect's structures and on the perfect cell, with the atoms held. Those are the states that were stable in r²SCAN or might become so, and the hybrid hasn't tested any other charge. The valence-band top is the perfect cell's highest level, moved by r²SCAN's step from its k-point to the true top, and the gap of 1.0 eV is HSE06's by our DFT code. These values leave out spin–orbit coupling, which narrows the ground state's gap by 0.19 eV.", "A carrier is widely spread in the hybrid. In so small a cell its exchange with itself and the size correction then make its level too deep, so that isn't settled. In our tests such acceptors came out 0.15 to 0.35 eV deeper than measured.", "As the Fermi level rises through the gap, the defect's charge goes from 0 to −1, then −2. (0/−1) isn't settled, and came out 0.17 eV above the valence-band top and 0.82 eV below the conduction-band bottom. (−1/−2) isn't settled, and came out 0.56 eV above the valence-band top and 0.43 eV below the conduction-band bottom. No positive state was found to be stable in the gap (though the crossing (+1/0) lies only 0.06 eV inside the valence band).", "Counting from the valence-band top, the study from r²SCAN+rVV10's energies, in the same gap, has (0/−1) at 0.12 eV; (−1/−2) at 0.44 eV.", "At a charge of −2, it has 4 Te at 2.75 Å, where In had 4 Te at 2.81 Å. At a charge of −1, with one unpaired electron and 38% of the atoms' spin on two Te and one Ag, it has 4 Te at 2.75 Å, where In had 4 Te at 2.81 Å. At a charge of 0, it has 4 Te at 2.75 Å, where In had 4 Te at 2.81 Å.", "At a charge of 0 and −1 a carrier has a wide orbital, which in so small a cell gains up to 0.08 eV too much by exchange with itself, so it may be bound that much less."]}, "run_times": {"this_property": ["Our DFT code, r²SCAN single point, 2 runs (8 atoms): 7 s (32 k-points) and 9 s (147 k-points) on 4 vCPUs (Intel Xeon 6975P-C).", "Our DFT code, r²SCAN single point with band energies, 3 runs (8 atoms): from 8 s (5×5×5 k-mesh, bands at 3 k-points) to 17 s (5×5×5 k-mesh, bands at 61 k-points) on 4 vCPUs, summing to 37 s.", "Our DFT code, HSE06 single point, 2 runs (8 atoms, 75 k-points): 43 to 45 s each on 16 vCPUs (AMD EPYC).", "Our DFT code, r²SCAN DFPT Γ-point phonons, permittivity and Born charges with their ground state (8 atoms, 147 k-points, 147-point k-mesh for the density and further k-points of its own for the field's response): 68 s on 16 vCPUs (AMD EPYC).", "pydefect, finite-size charge corrections, 22 runs: 2 to 3 s each on 4 vCPUs, summing to 52 s.", "Its runs, timed or not, include those on the perfect crystal, and the semilocal search for the defect's structures."]}}